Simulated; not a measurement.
{"formula": "Sr2BiV3O11", "space_group": "P-1", "property": "doping limits", "method": {"name": "r²SCAN supercells of the charged native defects, at one k-point, corrected for their size, and set against HSE06's band edges", "program": "VASP 6.6.1, with our DFT code for the band edges and the permittivity, and pydefect 0.10.1 for the correction", "known_error": "Where two crystals' limits differed by 0.75 eV or more, the one with the lower value had reached the higher measured carrier density in 26 of 26 p-type pairs, mostly against three oxides, and 36 of 47 n-type ones, and in wide gaps the limits can be too hopeful by 0.7 eV or more."}, "notes": ["A limit is the Fermi level at which the first of these native defects costs nothing, and says nothing of whether a dopant dissolves or is shallow."], "values": {"host_band_gap_eV": 4.05, "p_type_limit_above_valence_band_eV": 1.86, "n_type_limit_below_conduction_band_eV": 0.87, "growth_for_these_limits": "the best for each doping"}, "structure": {"cell": {"a": 6.984, "b": 7.009, "c": 10.225, "alpha": 98.87, "beta": 95.76, "gamma": 92.54}, "sites": [["Sr", "2i", 0.147, 0.2543, 0.4761], ["Sr", "2i", 0.1583, 0.6079, 0.8646], ["Bi", "2i", 0.3468, 0.076, 0.1406], ["V", "2i", 0.1392, 0.1114, 0.8351], ["V", "2i", 0.3423, 0.7634, 0.5391], ["V", "2i", 0.3683, 0.5769, 0.237], ["O", "2i", 0.0451, 0.0578, 0.2327], ["O", "2i", 0.084, 0.2584, 0.9726], ["O", "2i", 0.1634, 0.4655, 0.2633], ["O", "2i", 0.1861, 0.9139, 0.489], ["O", "2i", 0.2002, 0.2576, 0.7301], ["O", "2i", 0.1998, 0.6041, 0.5986], ["O", "2i", 0.3276, 0.7493, 0.1375], ["O", "2i", 0.3285, 0.9719, 0.8927], ["O", "2i", 0.4686, 0.1264, 0.3506], ["O", "2i", 0.4734, 0.6596, 0.4055], ["O", "2i", 0.4926, 0.4026, 0.1561]], "relaxed_in": "r²SCAN", "starting_structure": "a calculated one from the Materials Project"}, "ground_state": {"method": "r²SCAN", "program": "our DFT code", "energy_above_hull_meV_per_atom": 0, "magnetic_order": "none"}, "notes_on_the_results": {"notes": ["The limits are from vacancies of Sr, Bi, V and O; the vacancies of whole VO₄ and V₂O₇ ions; interstitial Sr, Bi, V and O; the antisites O on Sr, O on V, O on Bi, Sr on O, V on O, V on Sr, V on Bi, Bi on O, Bi on Sr, Sr on Bi and Bi on V. Of the sites of O, only three were calculated. Net charges are in brackets, with any spin. With its electrons paired, each is taken at its usual charges, or, if it has none, at growing charges of both signs, up to one that is too great for it, and beyond 4 only as far as its ions' full charges lead. Unpaired electrons are tried where one of those states has a level for them. A listed state needn't be the defect's stable one anywhere in the gap, and at a high charge may include carriers that the host traps beside it. No molecular ion was calculated as an interstitial. The supercell has 68 atoms, and its images lie 9.7 Å apart. There, at one mean-value k-point, away from Γ, VASP relaxed 203 defect structures with PBEsol, and then, with r²SCAN, each defect's best at each charge that it held. A relaxation stops, often at its first step in the second functional, once it is predicted to gain under 4 meV more in the first or 8 meV in the second, and that gain is counted. One that runs out of steps may have up to 50 meV left. The size correction (after Kumagai and Oba) uses a static permittivity of 12.8 to 20.0 by axis.", "Aligned by the mean electrostatic potential, HSE06's valence-band top lies 0.52 eV below r²SCAN's, and its conduction-band bottom 0.50 eV above r²SCAN's, whose gap is 3.03 eV with the supercell's settings. These values leave out spin–orbit coupling, which narrows the ground state's gap by 0.09 eV. HSE06 can make a gap this wide too narrow, and both limits too hopeful. In our tests the limits were up to 0.7 eV too hopeful in main-group oxides and nitrides, and the gaps fell shortest in salts, while those of titanates and a tantalate were about right. The chemical potentials are bounded by the crystal's competing phases, calculated in our DFT code with r²SCAN at 0 K, and by O₂ at 1000 K and 1 bar, with free energies from CODATA and the NIST-JANAF tables. Any lower form of its own formula is ignored.", "p-type limit: 1.86 eV, counted from the valence-band top into the gap. With the Fermi level there, Bi on Sr (+) costs nothing. This is in the growth that favours p-type doping most, with chemical potentials, counted from the elements at 0 K, of −6.38 eV for Sr, −1.87 eV for Bi, −6.45 eV for V and −1.10 eV for O, in equilibrium with O₂ gas at 1000 K and 1 bar, solid Sr₂V₂O₇ from the Materials Project and solid SrBiVO₅ from OQMD.", "In that growth, with the Fermi level at the valence-band top, the formation energies, in the order in which the donors would pin it, are −1.86 eV for Bi on Sr (+), −3.18 eV for the O vacancy (2+), −3.49 eV for Bi on Sr (3+), −3.48 eV for the VO₄ vacancy (3+), −4.01 eV for the V₂O₇ vacancy (4+), −5.25 eV for V on O (6+, spin 1/2), −3.13 eV for Sr on O (4+), −1.52 eV for V on Bi (2+), −3.52 eV for V on O (5+, spin 1), −2.99 eV for interstitial V (5+), −1.74 eV for interstitial Bi (3+), −1.65 eV for V on Sr (3+), −0.51 eV for the O vacancy (+, spin 1/2), −2.28 eV for Bi on O (5+), −1.64 eV for interstitial V (4+, spin 1/2), −1.42 eV for V on O (4+, spin 3/2), −0.51 eV for interstitial Sr (2+), −0.94 eV for Bi on O (4+, spin 1/2), −0.46 eV for V on Sr (2+, spin 1/2), −0.38 eV for Sr on O (3+, spin 1/2), 0.01 eV for V on Bi (+, spin 1/2), 0.70 eV for Bi on O (3+), 0.47 eV for interstitial Bi (2+, spin 1/2), 1.35 eV for V on O (3+, spin 2), 1.91 eV for Bi on O (2+, spin 1/2), 3.75 eV for O on Sr (3+, spin 1/2), 4.44 eV for O on V (3+), 3.38 eV for Sr on O (2+), 4.02 eV for O on Sr (2+), 4.04 eV for V on O (2+, spin 3/2), 5.02 eV for O on V (2+, spin 1/2), 5.18 eV for O on Bi (2+, spin 1/2), 3.13 eV for interstitial Sr (+, spin 1/2), 5.11 eV for O on Sr (+, spin 1/2), 5.37 eV for Bi on O (+), 6.19 eV for O on V (+, spin 1), 6.22 eV for O on Bi (+) and 6.90 eV for V on O (+, spin 1). For a lower form of interstitial V (5+), interstitial Bi (5+), a lower form of Sr on O (4+), V on O (7+), a lower form of Bi on O (3+), a lower form of Bi on O (5+) and a lower form of Bi on O (4+, spin 1/2) there is only a rough estimate from PBEsol, by which each would pin the Fermi level later. Bi on Sr (+) has 8 O at 2.16 to 2.91 Å, where Sr had 9 O at 2.44 to 2.82 Å (of which 1 O is now 3.05 Å away).", "n-type limit: 0.87 eV, counted from the conduction-band bottom into the gap. With the Fermi level there, Sr on Bi (−) costs nothing. This is in the growth that favours n-type doping most, with chemical potentials, counted from the elements at 0 K, of −5.19 eV for Sr, 0.00 eV for Bi, −3.20 eV for V and −2.37 eV for O, in equilibrium with elemental Bi, solid BiVO₄ from the Materials Project and solid V₅O₉.", "In that growth, with the Fermi level at the conduction-band bottom, the formation energies, in the order in which the acceptors would pin it, are −0.87 eV for Sr on Bi (−), −0.80 eV for the Sr vacancy (2−), −1.16 eV for the Bi vacancy (3−), −0.56 eV for interstitial O (2−), −0.48 eV for Bi on V (2−), 2.41 eV for O on Bi (3−), 5.36 eV for O on V (5−), 2.75 eV for O on Sr (2−), 6.13 eV for O on V (4−, spin 1/2), 1.68 eV for Bi on V (−, spin 1/2), 1.77 eV for interstitial O (−, spin 1/2), 5.55 eV for O on V (3−), 2.23 eV for the Sr vacancy (−, spin 1/2), 4.59 eV for O on Bi (2−, spin 1/2), 6.70 eV for O on V (2−, spin 1/2), 4.03 eV for Bi on O (−), 4.80 eV for O on Sr (−, spin 1/2), 6.07 eV for V on O (−), 7.13 eV for O on Bi (−) and 9.21 eV for O on V (−). Where a defect costs more at a greater charge, by these energies it never takes that charge with the Fermi level in the gap. For the V vacancy (5−), O on Sr (4−), a lower form of O on V (3−), a lower form of O on V (5−) and O on Bi (5−) there is only a rough estimate from PBEsol, by which each would pin the Fermi level later. Sr on Bi (−) has 7 O at 2.40 to 2.70 Å, where Bi had 7 O at 2.20 to 2.86 Å.", "Interstitial Bi (4+), O on Sr (4+), O on Bi (3+) and Bi on Sr (2+) are left out, since each doesn't hold that charge here, and takes electrons from the valence band or from distant atoms. O on V (7−), O on V (6−), Sr on O (2−), Sr on O (−), V on O (3−), V on O (2−), Bi on O (3−) and Bi on O (2−) are left out, since each doesn't hold that charge here, and gives electrons to the conduction band or to distant atoms. Whether a defect holds a charge was tested only in PBEsol or r²SCAN, so a state that is left out might be held with the Fermi level between r²SCAN's band edge and HSE06's. A hole or an electron in a wide orbital that is made of a band's own states is taken to move with that band's edge from r²SCAN to HSE06. The formation energies above include that change, which is 0.50 eV for interstitial Sr (+, spin 1/2).", "The remaining notes are on the crystal's structure and ground state.", "Without spin–orbit coupling, a wide gap in r²SCAN of an oxide of Bi is typically within about 10% of the measured edge of absorption."]}, "run_times": {"this_property": ["Our DFT code, r²SCAN single point (34 atoms, 24 k-points): 10 s on 16 vCPUs (AMD EPYC).", "Our DFT code, HSE06 single point with band energies (34 atoms, 12 k-points, bands at 2 k-points): 3.6 min on 16 vCPUs (AMD EPYC).", "Our DFT code, r²SCAN single point with band energies (34 atoms, 40 k-points, bands at 4 k-points): 15 s on 16 vCPUs (AMD EPYC).", "Our DFT code, r²SCAN DFPT Γ-point phonons, permittivity and Born charges with their ground state (34 atoms, 24 k-points, further k-points of its own for the field's response): 2.3 min on 16 vCPUs (Intel Xeon).", "pydefect, finite-size charge corrections, 272 runs: 1 to 4 s each on 4 vCPUs, summing to 11 min.", "Its runs, timed or not, include those on the perfect crystal, and any on an element, but not those behind its hull of competing phases."]}}